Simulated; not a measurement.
{"formula": "Sr6N3HCl2", "space_group": "P-3m1", "property": "effective masses", "method": {"name": "r²SCAN without spin–orbit coupling or phonons, as the bare bands' conductivity masses, averaged over each edge's carriers at 300 K", "program": "The DFT code and BoltzTraP2 26.3.1", "known_error": "We have no test on bands as narrow as its holes', whose masses depend strongly on the functional, and whose real carriers often hop as small polarons, while in our tests the electrons' masses of 12 semiconductors were 8% off HSE06's."}, "notes": ["A carrier's mass is the harmonic mean over directions.", "The distance to the next band is the least at one k-point, among the states within 0.1 eV of the edge.", "Values are capped at 50 mₑ. A heavier mass is only rough, and the interpolation's noise can make it far too light.", "The remaining notes are on the crystal's structure and ground state.", "The gap in r²SCAN is typically 20 to 30% too narrow, by our tests."], "values": {"electron_mass_mₑ": 0.83, "electron_masses_by_direction_mₑ": {"in the ab plane": 0.7, "along c": 1.3}, "electron_density_of_states_mass_mₑ": 1.9, "effective_density_of_conduction_states_at_300_K_per_cm3": 6.7e+19, "conduction_bottom_at": "L", "distance_to_the_next_conduction_band_eV": 0.05, "hole_mass_mₑ": 16, "hole_masses_by_direction_mₑ": {"in the ab plane": 11, "along c": "over 50"}, "hole_density_of_states_mass_mₑ": 22, "effective_density_of_valence_states_at_300_K_per_cm3": 2.6e+21, "valence_top_at": "L", "distance_to_the_next_valence_band_eV": 0.0}, "structure": {"cell": {"a": 3.863, "c": 20.376}, "sites": [["Sr", "2c", 0, 0, 0.2806], ["Sr", "2d", "1/3", "2/3", 0.0661], ["Sr", "2d", "1/3", "2/3", 0.5873], ["N", "1a", 0, 0, 0], ["N", "2d", "1/3", "2/3", 0.3464], ["H", "1b", 0, 0, 0.5], ["Cl", "2d", "1/3", "2/3", 0.8267]], "relaxed_in": "r²SCAN", "starting_structure": "a calculated one, made by putting other elements into a structure from the Materials Project or the Crystallography Open Database and relaxing it with the learned potential PET-OMat"}, "ground_state": {"method": "r²SCAN", "program": "dft", "energy_above_hull_meV_per_atom": 1, "magnetic_order": "none"}, "notes_on_the_results": {"notes": ["Holes, whose edge lies at L: 11.1 mₑ in the ab plane and 130 along c, with a harmonic mean of 16.0. Their density-of-states mass, with all bands and valleys, is 22.2 mₑ. At the edge's own wavevector, the next band lies 0.04 eV lower. Among the states within 0.1 eV of the edge, that vertical distance falls to zero."]}, "run_times": {"this_property": ["r²SCAN single point with band energies (12 atoms, 36 k-points, bands at 32 k-points): 11 s on 4 vCPUs (AMD EPYC).", "r²SCAN single point with band energies, 5 runs (12 atoms, 36 k-points): from 6 s (bands at 144 k-points) to 16 s (bands at 320 k-points) on 16 vCPUs (AMD EPYC), summing to 57 s.", "BoltzTraP2, band interpolation and Boltzmann transport (12 atoms, 12 bands, 513 irreducible k-points): 22 s on 4 vCPUs (Intel Xeon).", "Together these used 17 vCPU-minutes."]}}